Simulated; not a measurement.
{"formula": "CeVO3", "space_group": "P2_1/c", "property": "phonon spectrum", "method": {"name": "harmonic phonons by finite displacements in r²SCAN+U", "program": "The DFT code for the forces and phonopy 4.13 for the interpolation, with our own scripts for the force constants and sums", "known_error": "In our tests of r²SCAN on magnetic insulators, mostly with a U, the highest optical frequency at Γ, without any longitudinal shift, was typically 1% from the measured one and at worst 35% (17 crystals), and the entropy, which lacks the spins' part, up to 22% too low (4)."}, "notes": ["The force constants are from frozen waves at 8 distinct wavevectors, on a superlattice that is at least 11 Å across.", "Its magnetic state has less symmetry than its space group, as has any distortion that comes with it, which can split modes, and where it makes two kinds of one named point, the softer is listed.", "The LO–TO splitting is from Born charges and ε∞ found by perturbation theory with PBEsol+U, on the crystal as relaxed in PBEsol+U, with a U of 4 eV on Ce and 2.4 eV on V, so the longitudinal modes and the highest frequency are less sure than the rest.", "The sums over the modes are given whether or not the crystal survives to each temperature, and leave out anharmonicity, thermal expansion and the spins' part.", "The forces are those of its calculated ferrimagnetic order at 0 K.", "An instability between the calculated wavevectors could be missed, as could a weak one to a uniform strain.", "The Debye temperature is that of a Debye spectrum with the same mean frequency, and can lie far from the usual one, which rests on the sound waves.", "The dispersion's lines are in the reciprocal axes of the conventional cell, and run from Γ up to the wave that doubles the primitive cell. A point with * is interpolated, which is least sure for the lowest branches, and can make a real mode imaginary. At ζ = 0 the longitudinal modes have their shift for that direction. The moments make some equivalent directions unlike. Each line is only one of those, and its indices don't say which.", "Wavevectors q are in the reciprocal axes of the conventional cell.", "The remaining notes are on the crystal's structure and ground state.", "In our tests on oxides, the gap in r²SCAN with a U missed measured ones by 0.5 eV on average, and was about as often too wide as too narrow.", "r²SCAN+U can choose the wrong magnetic order, or give one to a crystal that really has none.", "With a U, an order of the d orbitals can distort a crystal far more than it really does."], "caution": "Some of these results are doubtful; see the notes after them.", "structure": {"cell": {"a": 7.709, "b": 5.515, "c": 5.655, "beta": 90.19}, "sites": [["Ce", "4e", 0.2501, 0.0102, 0.459], ["V", "2a", 0, 0, 0], ["V", "2b", 0.5, 0, 0], ["O", "4e", 0.0419, 0.2108, 0.7023], ["O", "4e", 0.25, 0.5784, 0.5181], ["O", "4e", 0.4574, 0.2016, 0.7134]], "relaxed_in": "r²SCAN+U (U = 1 eV on Ce and 1 eV on V)", "starting_structure": "a measured one from the Crystallography Open Database"}, "values": {"has_imaginary_modes": false, "highest_frequency_cm-1": 677, "optical_frequencies_at_gamma_cm-1": [87, 97, 101, 115, 121, 129, 137, 146, 158, 165, 167, 174, 181, 187, 190, 196, 198, 231, 263, 266, 281, 283, 291, 299, 304, 316, 322, 330, 332, 341, 347, 351, 356, 359, 364, 369, 373, 389, 401, 416, 419, 423, 439, 474, 504, 508, 515, 520, 529, 534, 535, 536, 543, 546, 643, 660, 676], "frequencies_at_zone_boundary_cm-1": {"q = (1/2, 0, 0)": [68, 70, 71, 72, 112, 112, 115, 116, 132, 134, 136, 137, 171, 173, 175, 176, 193, 203, 217, 221, 236, 238, 276, 280, 285, 293, 300, 304, 312, 320, 320, 335, 346, 346, 352, 354, 355, 363, 367, 375, 414, 418, 419, 427, 454, 454, 487, 488, 510, 511, 514, 525, 533, 538, 541, 545, 650, 650, 671, 674], "q = (0, 1/2, 1/2)": [73, 74, 86, 87, 97, 97, 114, 115, 118, 118, 145, 145, 171, 174, 192, 193, 204, 204, 244, 245, 249, 252, 262, 262, 267, 268, 295, 295, 297, 298, 331, 331, 342, 343, 347, 348, 357, 357, 366, 366, 407, 408, 416, 416, 488, 489, 499, 499, 513, 514, 524, 525, 534, 534, 542, 543, 633, 637, 660, 664], "q = (0, 0, 1/2)": [82, 82, 86, 86, 102, 104, 116, 117, 124, 124, 132, 132, 179, 180, 206, 207, 213, 213, 221, 221, 237, 237, 271, 271, 275, 276, 292, 296, 301, 302, 333, 333, 345, 347, 352, 353, 360, 361, 386, 387, 396, 396, 408, 408, 468, 469, 497, 497, 523, 524, 526, 527, 538, 538, 541, 542, 652, 654, 662, 666], "q = (1/2, 1/2, 1/2)": [83, 84, 84, 85, 102, 103, 104, 105, 129, 129, 129, 130, 199, 202, 204, 205, 217, 219, 220, 222, 237, 238, 247, 248, 286, 287, 288, 289, 304, 305, 310, 311, 344, 345, 347, 348, 375, 377, 378, 379, 397, 398, 400, 402, 496, 497, 497, 498, 512, 513, 515, 515, 536, 536, 545, 545, 654, 656, 659, 660], "q = (0, 1/2, 0)": [83, 84, 85, 85, 97, 97, 113, 114, 129, 129, 137, 137, 173, 174, 194, 194, 220, 220, 229, 229, 234, 235, 251, 251, 257, 257, 304, 304, 314, 314, 324, 325, 345, 345, 347, 347, 365, 365, 380, 381, 392, 393, 408, 409, 491, 491, 498, 500, 522, 523, 524, 525, 536, 536, 541, 542, 650, 653, 663, 667], "q = (1/2, 1/2, 0)": [89, 89, 95, 95, 102, 102, 110, 110, 117, 117, 125, 125, 182, 187, 204, 205, 221, 222, 225, 225, 245, 245, 249, 250, 274, 275, 280, 280, 323, 323, 324, 325, 334, 334, 348, 348, 366, 367, 376, 376, 396, 397, 406, 406, 487, 488, 493, 493, 523, 523, 528, 528, 536, 537, 543, 543, 661, 661, 666, 668], "q = (1/2, 0, 1/2)": [90, 90, 92, 93, 97, 99, 99, 100, 126, 126, 131, 132, 200, 200, 205, 206, 210, 211, 214, 216, 255, 256, 264, 265, 281, 283, 287, 287, 315, 317, 321, 322, 335, 335, 349, 349, 371, 371, 379, 379, 393, 393, 410, 410, 480, 480, 481, 481, 524, 524, 531, 531, 533, 533, 542, 542, 660, 665, 666, 669]}, "dispersion_cm-1": {"(ζ, 0, 0)": {"ζ = 0": [0, 0, 0, 87, 97, 101, 115, 121, 129, 137, 146, 165, 167, 174, 181, 187, 188, 195, 196, 198, 231, 263, 266, 281, 283, 291, 299, 304, 318, 322, 332, 340, 347, 349, 351, 356, 363, 364, 369, 389, 401, 416, 419, 423, 439, 449, 474, 504, 508, 515, 520, 529, 534, 535, 536, 543, 643, 645, 660, 676], "ζ = 1/4*": [37, 39, 74, 89, 91, 98, 115, 121, 126, 135, 143, 158, 169, 172, 179, 181, 191, 199, 200, 209, 247, 252, 260, 278, 283, 289, 298, 313, 315, 320, 328, 342, 344, 348, 351, 352, 361, 363, 365, 381, 413, 416, 417, 426, 442, 463, 468, 503, 511, 512, 514, 527, 533, 537, 539, 544, 646, 647, 663, 677], "ζ = 1/2": [68, 70, 71, 72, 112, 112, 115, 116, 132, 134, 136, 137, 171, 173, 175, 176, 193, 203, 217, 221, 236, 238, 276, 280, 285, 293, 300, 304, 312, 320, 320, 335, 346, 346, 352, 354, 355, 363, 367, 375, 414, 418, 419, 427, 454, 454, 487, 488, 510, 511, 514, 525, 533, 538, 541, 545, 650, 650, 671, 674]}, "(0, ζ, 0)": {"ζ = 0": [0, 0, 0, 87, 97, 101, 115, 122, 129, 137, 146, 158, 165, 174, 179, 187, 190, 196, 198, 214, 231, 263, 266, 281, 283, 291, 299, 306, 316, 322, 330, 332, 341, 351, 353, 357, 359, 364, 373, 377, 401, 416, 419, 423, 439, 473, 474, 504, 511, 515, 520, 533, 534, 536, 543, 546, 641, 643, 660, 676], "ζ = 1/4*": [51, 53, 89, 89, 90, 98, 115, 118, 124, 132, 143, 147, 161, 185, 186, 190, 201, 207, 210, 215, 229, 250, 257, 259, 284, 285, 293, 311, 315, 326, 329, 331, 340, 342, 353, 353, 361, 369, 369, 375, 400, 402, 411, 417, 461, 485, 491, 509, 513, 516, 520, 531, 534, 537, 542, 545, 644, 650, 658, 674], "ζ = 1/2": [83, 84, 85, 85, 97, 97, 113, 114, 129, 129, 137, 137, 173, 174, 194, 194, 220, 220, 229, 229, 234, 235, 251, 251, 257, 257, 304, 304, 314, 314, 324, 325, 345, 345, 347, 347, 365, 365, 380, 381, 392, 393, 408, 409, 491, 491, 498, 500, 522, 523, 524, 525, 536, 536, 541, 542, 650, 653, 663, 667]}, "(0, 0, ζ)": {"ζ = 0": [0, 0, 0, 87, 97, 101, 116, 121, 129, 137, 146, 158, 165, 167, 181, 187, 187, 196, 198, 217, 231, 263, 266, 281, 283, 291, 304, 304, 318, 322, 330, 332, 347, 348, 351, 356, 364, 369, 370, 389, 401, 402, 416, 423, 439, 448, 474, 504, 508, 520, 529, 534, 535, 536, 543, 546, 642, 643, 660, 676], "ζ = 1/4*": [51, 52, 75, 88, 101, 105, 114, 115, 128, 132, 136, 146, 163, 183, 191, 196, 201, 205, 214, 218, 225, 251, 259, 281, 284, 290, 293, 293, 318, 322, 331, 336, 339, 342, 352, 354, 360, 366, 377, 390, 399, 402, 408, 419, 447, 457, 488, 511, 513, 514, 527, 534, 535, 539, 541, 545, 645, 651, 659, 674], "ζ = 1/2": [82, 82, 86, 86, 102, 104, 116, 117, 124, 124, 132, 132, 179, 180, 206, 207, 213, 213, 221, 221, 237, 237, 271, 271, 275, 276, 292, 296, 301, 302, 333, 333, 345, 347, 352, 353, 360, 361, 386, 387, 396, 396, 408, 408, 468, 469, 497, 497, 523, 524, 526, 527, 538, 538, 541, 542, 652, 654, 662, 666]}}, "density_of_states": {"bin_width_cm-1": 40, "percent_of_modes": [0, 2, 11, 6, 6, 9, 7, 8, 11, 7, 5, 2, 8, 10, 0, 0, 7]}, "mean_frequency_cm-1": 327, "mean_frequency_by_element_cm-1": {"Ce": 129, "V": 307, "O": 400}, "debye_temperature_of_the_mean_frequency_K": 627, "widest_gap_cm-1": 86, "branch_groups": [{"branches": 44, "range_cm-1": [0, 427], "kinetic_energy_percent": {"O": 48, "Ce": 27, "V": 25}}, {"branches": 12, "range_cm-1": [437, 547], "kinetic_energy_percent": {"O": 91}}, {"branches": 4, "range_cm-1": [633, 677], "kinetic_energy_percent": {"O": 94}}], "zero_point_energy_meV_per_atom": 60.8, "vibrational_free_energy_meV_per_atom": {"50 K": 61, "100 K": 59, "200 K": 50, "298 K": 32, "600 K": -58, "1000 K": -233}, "vibrational_entropy_J_per_K_mol_atoms": {"50 K": 1.3, "100 K": 4.9, "200 K": 13.2, "298 K": 20.4, "600 K": 35.8, "1000 K": 48.0}, "isochoric_heat_capacity_J_per_K_mol_atoms": {"50 K": 2.9, "100 K": 8.2, "200 K": 16.0, "298 K": 19.9, "600 K": 23.4, "1000 K": 24.4}, "isochoric_specific_heat_at_298_K_J_per_g_K": 0.415, "mean_on_site_force_constant_N_per_m": {"Ce": 175, "V": 319, "O": 171}, "rms_displacement_along_one_axis_at_298_K_Å": {"Ce": 0.07, "V": 0.057, "O": 0.079}, "rms_displacement_along_one_axis_at_0_K_Å": {"Ce": 0.033, "V": 0.036, "O": 0.056}, "rms_displacement_by_axis_at_298_K_Å": {"Ce": {"a": 0.068, "b": 0.072, "c": 0.07}, "V": {"a": 0.057, "b": 0.057, "c": 0.057}, "O": {"a": 0.078, "b": 0.078, "c": 0.081}}}, "measured": ["Measured on CeVO3 (Pnma): heat capacity 108.6 J/(mol K) (298 K).", "Measured on CeVO3 (Pnma): heat capacity 21.72 J/(K·mol of atoms) (298 K).", "Measured on CeVO3 (Pnma): standard entropy 116.7 J/(mol K) (298 K).", "Measured on CeVO3 (Pnma): standard entropy 116.7 J/(mol K), or 23.34 J/(K·mol of atoms) (298 K)."], "ground_state": {"method": "r²SCAN+U", "program": "dft", "energy_above_hull_meV_per_atom": 0, "magnetic_order": "ferrimagnetic", "kind_of_order_is_decided_in_this_method": false}, "notes_on_the_results": {"notes": ["The optical frequencies at Γ are without the shift of the longitudinal modes, which takes none above the highest.", "The zone's boundary is listed only where a wave doubles the cell. The softest mode there has 74% of its kinetic energy on Ce, 13% on V and 12% on O, and moves the atoms mostly along b.", "Its d or f orbitals are ordered, and how its modes split depends on which of their states the search found.", "The remaining notes are on the crystal's structure and ground state.", "The crystal's structure is within 0.1 Å of space group Pnma.", "The crystal's relaxation began in space group Pnma with 20 atoms in the primitive cell, and didn't keep that symmetry.", "One compound that might be among its lowest competing phases, Ce₁₆O₂₇ (from the Materials Project, space group P1, with 86 atoms in its primitive cell), went uncalculated, so the energy above the hull may be too low.", "Learned potentials relaxed some other structures of this formula and put them higher, and DFT didn't calculate them, so one may still be lower.", "The magnetic order is undecided, since the lowest states are too close to rank with confidence.", "The gap depends on the order: in r²SCAN+U and on the same k-points, another state, with opposed spins and no net moment, has a gap that is 0.10 eV wider."]}, "run_times": {"this_property": ["r²SCAN+U single point, 289 runs (spin-polarised): from 4.1 min (20 atoms, 256 k-points) to 50 min (40 atoms, 128 k-points) on 16 vCPUs (AMD EPYC), summing to 126 h.", "PBEsol+U single point, with its SCF unconverged (20 atoms, 36 k-points, spin-polarised): 14 min on 4 vCPUs (AMD EPYC).", "PBEsol+U single point (20 atoms, 36 k-points, spin-polarised): 5.7 min on 16 vCPUs (AMD EPYC).", "PBEsol+U single point, 3 runs (20 atoms, spin-polarised): from 26 s (24 k-points, light settings) to 50 s (36 k-points) on 4 vCPUs (AMD EPYC), summing to 1.8 min.", "PBEsol+U search for the lowest filling of the orbitals, 2 runs (20 atoms, 12 k-points, spin-polarised, light settings): 1.9 to 5.5 min each on 4 vCPUs (AMD EPYC).", "PBEsol+U relaxation, 2 runs (20 atoms, spin-polarised): 4.3 min (36 k-points, 12 steps) and 4.5 min (160 k-points, 2 steps) on 16 vCPUs (AMD EPYC).", "PBEsol+U single point with band energies, 2 runs (20 atoms, 160 k-points, spin-polarised): 66 s (bands at 61 k-points) and 75 s (bands at 147 k-points) on 16 vCPUs (AMD EPYC).", "PBEsol+U DFPT permittivity and Born charges with their ground state (20 atoms, 96 k-points, 384-point k-mesh for the field's response in a reduced basis, spin-polarised): 15 min on 32 vCPUs (AMD EPYC).", "phonopy, phonon spectrum and thermal properties from given force constants (20 atoms): 10 s on 4 vCPUs (AMD EPYC).", "phonopy, phonon density of states from given force constants (20 atoms): 5 s on 4 vCPUs (AMD EPYC).", "phonopy, phonon dispersion from given force constants (20 atoms): 2 s on 4 vCPUs (AMD EPYC).", "Together these used 2032 vCPU-hours."]}}